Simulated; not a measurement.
{"formula": "C16H11CdIN2O", "space_group": "P-1", "property": "electric field gradients and quadrupole couplings", "method": {"name": "r²SCAN+rVV10", "program": "dft", "known_error": "In our tests on 74 crystals, 83 quadrupole couplings of various elements lay typically 10% from the measured ones, and within 25% four times in five, though small ones can be far off."}, "notes": ["The gradients are for atoms at rest. Vzz is the tensor's principal value of largest size. A coupling is the size of eQVzz/h, for the isotope's tabulated quadrupole moment Q (Stone, IAEA, INDC(NDS)-0833, 2021). A site's number counts its element's sites in the structure's order.", "Spin–orbit coupling is left out, which can move the gradients at and beside I. In our tests it moved some heavy elements' by next to nothing, and Bi's in Bi₂Se₃ by over half.", "Our tests had no ²H, and no ¹⁴N in a molecule. Where water or a CH₃, NH₃ or NH₄ group turns, a measured coupling is an average, and can be far smaller.", "The remaining notes are on the crystal's structure and ground state.", "The gap in r²SCAN+rVV10 is typically 20 to 30% too narrow, by our tests."], "caution": "Some of these results are doubtful; see the notes after them.", "structure": {"cell": {"a": 8.531, "b": 9.004, "c": 10.183, "alpha": 78.18, "beta": 77.79, "gamma": 76.69}, "sites": [["N", "2i", 0.0698, 0.1855, 0.231], ["N", "2i", 0.2849, 0.7044, 0.8392], ["H", "2i", 0.0077, 0.1056, 0.0765], ["H", "2i", 0.092, 0.826, 0.1739], ["H", "2i", 0.1401, 0.2451, 0.3919], ["H", "2i", 0.2035, 0.7583, 0.387], ["H", "2i", 0.2563, 0.4483, 0.2716], ["H", "2i", 0.2504, 0.7341, 0.5907], ["H", "2i", 0.2817, 0.0737, 0.5559], ["H", "2i", 0.4122, 0.0706, 0.096], ["H", "2i", 0.4103, 0.237, 0.8611], ["H", "2i", 0.4708, 0.5665, 0.3132], ["H", "2i", 0.4864, 0.9898, 0.6848], ["Cd", "2i", 0.0852, 0.5688, 0.8281], ["C", "2i", 0.0591, 0.0709, 0.1695], ["C", "2i", 0.1057, 0.9165, 0.2235], ["C", "2i", 0.1345, 0.1492, 0.3443], ["C", "2i", 0.1691, 0.8789, 0.3433], ["C", "2i", 0.189, -0.0031, 0.4051], ["C", "2i", 0.2563, 0.5658, 0.0667], ["C", "2i", 0.2581, 0.9713, 0.5285], ["C", "2i", 0.2831, 0.8352, 0.6126], ["C", "2i", 0.3101, 0.5305, 0.1914], ["C", "2i", 0.3303, 0.6757, 0.9627], ["C", "2i", 0.34, 0.8126, 0.7415], ["C", "2i", 0.4309, 0.5994, 0.215], ["C", "2i", 0.4465, 0.7509, 0.9908], ["C", "2i", 0.4463, 0.9003, 0.7648], ["C", "2i", 0.4982, 0.7091, 0.1181], ["C", "2i", 0.4987, 0.133, 0.1134], ["O", "2i", 0.1425, 0.5054, 0.0405], ["I", "2i", 0.1874, 0.398, 0.6221]], "relaxed_in": "r²SCAN+rVV10", "starting_structure": "a measured one from the Crystallography Open Database"}, "values": {"sites": {"N1": {"Vzz_1e21_V_per_m2": -7.32, "asymmetry": 0.2, "isotope": "14N", "quadrupole_coupling_size_MHz": 3.62, "highest_NQR_line_MHz": 2.9}, "N2": {"Vzz_1e21_V_per_m2": -6.78, "asymmetry": 0.03, "isotope": "14N", "quadrupole_coupling_size_MHz": 3.35, "highest_NQR_line_MHz": 2.54}, "H1": {"Vzz_1e21_V_per_m2": 2.84, "asymmetry": 0.09, "isotope": "2H", "quadrupole_coupling_size_MHz": 0.196, "highest_NQR_line_MHz": 0.151}, "H2": {"Vzz_1e21_V_per_m2": 2.86, "asymmetry": 0.06, "isotope": "2H", "quadrupole_coupling_size_MHz": 0.198, "highest_NQR_line_MHz": 0.151}, "H3": {"Vzz_1e21_V_per_m2": 2.71, "asymmetry": 0.09, "isotope": "2H", "quadrupole_coupling_size_MHz": 0.187, "highest_NQR_line_MHz": 0.145}, "H4": {"Vzz_1e21_V_per_m2": 2.81, "asymmetry": 0.05, "isotope": "2H", "quadrupole_coupling_size_MHz": 0.194, "highest_NQR_line_MHz": 0.148}, "H5": {"Vzz_1e21_V_per_m2": 2.93, "asymmetry": 0.08, "isotope": "2H", "quadrupole_coupling_size_MHz": 0.202, "highest_NQR_line_MHz": 0.156}, "H6": {"Vzz_1e21_V_per_m2": 2.74, "asymmetry": 0.08, "isotope": "2H", "quadrupole_coupling_size_MHz": 0.189, "highest_NQR_line_MHz": 0.146}, "H7": {"Vzz_1e21_V_per_m2": 2.74, "asymmetry": 0.09, "isotope": "2H", "quadrupole_coupling_size_MHz": 0.189, "highest_NQR_line_MHz": 0.146}, "H8": {"Vzz_1e21_V_per_m2": 2.83, "asymmetry": 0.04, "isotope": "2H", "quadrupole_coupling_size_MHz": 0.195, "highest_NQR_line_MHz": 0.149}, "H9": {"Vzz_1e21_V_per_m2": 2.88, "asymmetry": 0.08, "isotope": "2H", "quadrupole_coupling_size_MHz": 0.199, "highest_NQR_line_MHz": 0.153}, "H10": {"Vzz_1e21_V_per_m2": 2.82, "asymmetry": 0.04, "isotope": "2H", "quadrupole_coupling_size_MHz": 0.195, "highest_NQR_line_MHz": 0.148}, "H11": {"Vzz_1e21_V_per_m2": 2.88, "asymmetry": 0.07, "isotope": "2H", "quadrupole_coupling_size_MHz": 0.199, "highest_NQR_line_MHz": 0.153}, "Cd": {"Vzz_1e21_V_per_m2": -3.95, "asymmetry": 0.82}, "C1": {"Vzz_1e21_V_per_m2": 2.6, "asymmetry": 0.86}, "C2": {"Vzz_1e21_V_per_m2": 3.22, "asymmetry": 0.03}, "C3": {"Vzz_1e21_V_per_m2": 2.85, "asymmetry": 0.69}, "C4": {"Vzz_1e21_V_per_m2": 3.83, "asymmetry": 0.06}, "C5": {"Vzz_1e21_V_per_m2": 2.79, "asymmetry": 0.22}, "C6": {"Vzz_1e21_V_per_m2": -2.99, "asymmetry": 0.56}, "C7": {"Vzz_1e21_V_per_m2": 2.78, "asymmetry": 0.49}, "C8": {"Vzz_1e21_V_per_m2": 2.75, "asymmetry": 0.5}, "C9": {"Vzz_1e21_V_per_m2": 1.82, "asymmetry": 0.21}, "C10": {"Vzz_1e21_V_per_m2": -2.04, "asymmetry": 0.71}, "C11": {"Vzz_1e21_V_per_m2": 2.55, "asymmetry": 0.66}, "C12": {"Vzz_1e21_V_per_m2": 3.33, "asymmetry": 0.12}, "C13": {"Vzz_1e21_V_per_m2": 2.8, "asymmetry": 0.24}, "C14": {"Vzz_1e21_V_per_m2": 2.64, "asymmetry": 0.27}, "C15": {"Vzz_1e21_V_per_m2": 1.88, "asymmetry": 0.41}, "C16": {"Vzz_1e21_V_per_m2": 3.64, "asymmetry": 0.18}, "O": {"Vzz_1e21_V_per_m2": 13.0, "asymmetry": 0.4, "isotope": "17O", "quadrupole_coupling_size_MHz": 8.07, "highest_NQR_line_MHz": 2.35}, "I": {"Vzz_1e21_V_per_m2": 40.1, "asymmetry": 0.16, "Vzz_axis": "towards a neighbouring Cd", "isotope": "127I", "quadrupole_coupling_size_MHz": 666, "highest_NQR_line_MHz": 199}}}, "ground_state": {"method": "r²SCAN+rVV10", "program": "dft", "energy_above_hull_meV_per_atom": 195, "magnetic_order": "none"}, "notes_on_the_results": {"notes": ["By Löwdin's projections, I's p orbital along the axis of Vzz holds 1.73 electrons, and the two across it 1.95 each on average. These counts move charge from anions to cations, so they compare only between sites with like neighbours, and to about 0.03 electron. In our tests such counts followed large changes of a gradient, but not always those of about 10%.", "Where the asymmetry is near 1, Vzz's sign and axis say little.", "The remaining notes are on the crystal's structure and ground state.", "Its volume ends 5% smaller than in the measured structure from which it began. The calculation leaves out thermal and zero-point expansion."]}, "run_times": {"this_property": ["r²SCAN+rVV10 single point with electric field gradients (64 atoms, 60 k-points): 29 s on 16 vCPUs (AMD EPYC).", "r²SCAN+rVV10 single point (64 atoms, 60 k-points): 56 s on 16 vCPUs (AMD EPYC).", "Together these used 23 vCPU-minutes."]}}